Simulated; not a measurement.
{"formula": "Cs4MnSbCl12", "space_group": "P4/mmm", "property": "band gap", "method": {"name": "HSE06, without phonons or spin–orbit coupling, but for the values that name the coupling", "program": "dft", "known_error": "In our tests on 44 magnetic insulators of 3d metals, HSE06 missed the measured gap, mostly an edge of absorption, by 0.7 eV on average, and was usually too wide."}, "notes": ["HSE06 can hold up moments and open a false gap in a compound that is really a metal, as many with one d electron or a mixed valence are.", "That is with the moments along c, and is only an estimate, since a magnet's band edges may be other states in the two methods.", "The remaining notes are on the crystal's structure and ground state.", "r²SCAN+U+rVV10 can choose the wrong magnetic order, or give one to a crystal that really has none."], "caution": "The crystal's structure or ground state is in some doubt; see the notes after the results.", "structure": {"cell": {"a": 7.315, "c": 9.98}, "sites": [["Cs", "4i", 0, 0.5, 0.2269], ["Mn", "1a", 0, 0, 0], ["Sb", "1d", 0.5, 0.5, 0.5], ["Cl", "2g", 0, 0, 0.2312], ["Cl", "2h", 0.5, 0.5, 0.2609], ["Cl", "4j", 0.238, 0.238, 0], ["Cl", "4k", 0.2669, 0.2669, 0.5]], "relaxed_in": "r²SCAN+U+rVV10 (U = 1.7 eV on Mn)", "starting_structure": "a guess, made by putting other elements into another crystal's structure, and relaxing or resizing it with learned potentials"}, "values": {"band_gap_eV": 0.91, "gap_type": null, "least_direct_gap_eV": null, "band_gap_with_spin_orbit_eV": 0.92, "sizes_of_the_largest_moments_within_atomic_spheres_μB": {"Mn": 3.75}}, "ground_state": {"method": "r²SCAN+U+rVV10", "program": "dft", "energy_above_hull_meV_per_atom": 0, "band_gap_eV": 0.12, "band_gap_with_spin_orbit_eV": 0.13, "magnetic_order": "antiferromagnetic"}, "notes_on_the_results": {"notes": ["Whether the gap is direct is left open, since the calculated cell, of 36 atoms, is nearly 8 copies of a smaller one, whose bands it folds together.", "The gap with spin–orbit coupling is HSE06's, plus the 0.01 eV that the coupling adds to the gap in r²SCAN+U+rVV10 on this structure.", "The coupling changes the ground state's gap by at most a third, and on average narrows its direct gaps by under a third of the least one, so the bands are taken not to be inverted by it.", "The remaining notes are on the crystal's structure and ground state.", "The spins lie 7.3 Å or more apart and hardly couple, so they would be paramagnetic at all but the lowest temperatures.", "The ground state's band edges weren't searched for again with spin–orbit coupling, so its gap with that may be too wide."]}, "run_times": {"this_property": ["HSE06 single point with band energies, 3 runs (36 atoms, 4 k-points, bands at 3 k-points, spin-polarised): 26 to 55 s each on 32 vCPUs, summing to 2.2 min.", "PBEsol+U single point, 2 runs (36 atoms, 2 k-points, spin-polarised): 25 to 28 s each on 4 vCPUs (Intel Xeon).", "PBEsol+U search for the lowest filling of the orbitals (36 atoms, 2 k-points, spin-polarised, light settings): 65 s on 4 vCPUs (Intel Xeon).", "Together these used 78 vCPU-minutes."]}}